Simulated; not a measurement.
{"material": "amorphous Si₀.₈Nd₀.₂O₁.₉ on 4H-SiC", "family": "amorphous insulators on GaN and silicon carbide", "design": {"channel": "4H-SiC", "host": "Si", "guest": "Nd", "share": 0.2, "nitrogen": 0}, "what": "one cell of amorphous Si₀.₈Nd₀.₂O₁.₉", "formula": "Nd8O76Si32", "method": "Quenched from the melt with the learned potential PET-MAD, which also gave the vibrations, and relaxed with its cell in r²SCAN (our DFT code). The gap with vibrations is from one snapshot, so its difference from the gap at rest is noisy. A gap is at Γ. It passes over one filled level for every 20 anions, and up to as many empty ones that are spread over fewer than ten atoms. The optical permittivity is from r²SCAN in VASP.", "check_against_measurements": {"summary": "Barriers for holes were compared with 18 photoemission values from three groups, mostly of simple oxides on GaN. A change of insulator within one group's values was 0.63 eV off, against 1.03 eV for predicting no change, but among the metal oxides alone it was hardly better than predicting no change. Barriers for electrons failed the same check (1.6 eV off, no better than no change), and oxynitrides, the interface's own dipole and the other properties are unchecked.", "properties": {"barrier for holes": {"bar": "missed, with an error in a change of 0.63 eV, where 0.5 was allowed and predicting no change gives 1.03", "least_change_taken_as_resolved": "0.65 eV"}}, "failed": {"barrier for electrons": "an error in a change of 1.63 eV, against a bar of 0.50 and 1.60 for predicting no change"}}, "known_limit": "Against 12 measured cases on GaN and SiC, ten of this method's conduction edges were within about 0.8 eV, as often high as low. MgO's was about 3 eV too low, and that of an oxide of Al and Ti 1.5 eV too high. So a change in the barrier for electrons between insulators was no better than predicting none. Where our DFT code holds a lanthanide's 4f shell in the core, it uses pslibrary's PAW files with an added f projector. That projector was set by agreement with VASP, so a repeat in VASP isn't wholly independent.", "caveats": ["The learned potential treated Nd as La. DFT has Nd with its 4f shell in the core, so the edges leave out any 4f levels.", "By our own rule, a cell is partly crystallised if its cations' strongest Bragg peak is over half a perfect crystal's. Glassy ones have 0.15 to 0.4 of it, and some lie between.", "The hybrid's gaps of these glasses can miss those of real films by about 2 eV either way. Silica's is 9.9 eV against a measured 8.9 (Afanas'ev and Stesmans, 2000), and MgO's barriers on GaN are 2.3 eV for holes and 0.1 for electrons, against a measured 1.2 and 2.8 (Supardan and colleagues, 2019)."], "quench_ps": 14.1, "partly_crystallised": false, "density_g_cm3": 3.191, "optical_permittivity_zz": 2.461, "gap_ev": {"r2scan": 5.115, "hse06": 6.197, "dielectric_dependent_pbe0": 8.479, "dielectric_dependent_pbe0_with_vibrations": 8.052}, "cations": {"Nd": {"anions_around": 6.5, "median_bond_angstrom": 2.527}, "Si": {"anions_around": 4.0, "median_bond_angstrom": 1.626}}, "largest_force_left_ev_angstrom": 0.048, "structure_from_learned_potential": {"lattice_angstrom": [[12.112, 0.0, 0.0], [0.0, 12.112, 0.0], [0.0, 0.0, 12.112]], "sites_fractional": [["Nd", 0.7469, 0.7644, 0.9208], ["O", 0.4887, 0.0438, 0.064], ["O", 0.6865, 0.3402, 0.3842], ["O", 0.4821, 0.5128, 0.3839], ["O", 0.747, 0.6461, 0.6309], ["O", 0.3383, 0.1076, 0.9119], ["Si", 0.029, 0.7294, 0.0027], ["Nd", 0.2209, 0.3157, 0.1583], ["O", 0.2696, 0.5475, 0.7764], ["Si", 0.717, 0.1585, 0.1958], ["O", 0.3358, 0.6272, 0.5803], ["O", 0.9186, 0.013, 0.5045], ["Si", 0.4055, 0.1399, 0.0233], ["Si", 0.6046, 0.97, 0.0686], ["O", 0.72, 0.2733, 0.1256], ["O", 0.6511, 0.6141, 0.8755], ["O", 0.5467, 0.3086, 0.6383], ["Si", 0.004, 0.6711, 0.4766], ["O", 0.0098, 0.0851, 0.0432], ["O", 0.5768, 0.6791, 0.2618], ["Si", 0.579, 0.7447, 0.143], ["Nd", 0.1828, 0.3501, 0.8057], ["O", 0.0792, 0.9723, 0.2077], ["O", 0.3655, 0.4134, 0.2222], ["Nd", 0.8404, 0.2841, 0.7376], ["Si", 0.2375, 0.7121, 0.55], ["O", 0.1474, 0.6875, 0.9551], ["O", 0.2346, 0.1478, 0.3344], ["O", 0.4993, 0.7199, 0.4563], ["O", 0.2628, 0.2342, 0.5444], ["O", 0.4922, 0.0931, 0.6426], ["O", 0.2125, 0.7829, 0.6618], ["O", 0.487, 0.5213, 0.7117], ["O", 0.1175, 0.0808, 0.5016], ["Si", 0.4339, 0.9987, 0.5709], ["Si", 0.8035, 0.5434, 0.5626], ["O", 0.698, 0.7249, 0.0893], ["O", 0.3437, 0.4119, 0.6229], ["O", 0.1359, 0.3983, 0.6082], ["Si", 0.5914, 0.2485, 0.3815], ["Si", 0.0563, 0.631, 0.2329], ["O", 0.9317, 0.2248, 0.8892], ["Si", 0.593, 0.1823, 0.6195], ["O", 0.6376, 0.4019, 0.813], ["O", 0.2546, 0.7832, 0.4395], ["O", 0.1258, 0.1225, 0.8596], ["Si", 0.0142, 0.0751, 0.5903], ["Nd", 0.3455, 0.6406, 0.9607], ["O", 0.9782, 0.8, 0.5036], ["O", 0.3049, 0.4118, 0.9823], ["Nd", 0.9993, 0.1024, 0.3101], ["Si", 0.2379, 0.132, 0.4653], ["Si", 0.427, 0.371, 0.9519], ["Si", 0.7277, 0.7731, 0.6019], ["O", 0.9019, 0.3958, 0.1267], ["Si", 0.7606, 0.444, 0.3471], ["O", 0.4672, 0.2984, 0.3797], ["O", 0.2806, 0.41, 0.4188], ["Si", 0.0755, 0.9706, 0.0763], ["Si", 0.3986, 0.412, 0.3486], ["Si", 0.5714, 0.8188, 0.5041], ["O", 0.1685, 0.7015, 0.246], ["Si", 0.9751, 0.3954, 0.239], ["O", 0.8037, 0.4317, 0.6268], ["O", 0.5127, 0.4733, 0.9724], ["O", 0.3867, 0.9037, 0.6489], ["O", 0.3241, 0.1511, 0.1283], ["O", 0.7323, 0.4502, 0.0003], ["O", 0.3641, 0.6645, 0.2962], ["O", 0.069, 0.4954, 0.2282], ["O", 0.5685, 0.8821, 0.1675], ["O", 0.6022, 0.1675, 0.2732], ["O", 0.4276, 0.3437, 0.8187], ["O", 0.827, 0.85, 0.6497], ["O", 0.6417, 0.9168, 0.9563], ["O", 0.9815, 0.1869, 0.6435], ["Si", 0.7679, 0.3973, 0.1163], ["O", 0.2384, 0.9507, 0.7962], ["O", 0.9412, 0.7015, 0.9053], ["Si", 0.9308, 0.8984, 0.5787], ["Si", 0.2731, 0.7606, 0.3062], ["O", 0.0425, 0.4579, 0.8178], ["O", 0.9301, 0.5917, 0.5518], ["O", 0.474, 0.71, 0.0689], ["O", 0.8259, 0.1422, 0.2674], ["O", 0.0154, 0.8617, 0.0269], ["O", 0.6073, 0.1695, 0.4863], ["O", 0.7034, 0.8036, 0.4707], ["O", 0.1244, 0.6425, 0.5294], ["O", 0.7018, 0.1639, 0.6882], ["O", 0.7249, 0.4723, 0.2208], ["O", 0.4684, 0.2569, 0.0084], ["O", 0.339, 0.0438, 0.4857], ["O", 0.9968, 0.6691, 0.1207], ["Si", 0.224, 0.0373, 0.8947], ["Si", 0.0372, 0.1814, 0.9516], ["O", 0.0468, 0.2849, 0.2532], ["O", 0.602, 0.8082, 0.6382], ["O", 0.1175, 0.278, 0.9972], ["O", 0.0195, 0.9577, 0.6621], ["Si", 0.3046, 0.8494, 0.7404], ["O", 0.9876, 0.6534, 0.3465], ["Si", 0.3571, 0.5347, 0.6755], ["Si", 0.4843, 0.6415, 0.3481], ["Si", 0.2444, 0.3683, 0.5427], ["Nd", 0.3945, 0.0326, 0.2658], ["O", 0.8919, 0.4117, 0.343], ["O", 0.3101, 0.8752, 0.2541], ["O", 0.3599, 0.7682, 0.8253], ["O", 0.7489, 0.5402, 0.4387], ["Nd", 0.0684, 0.6199, 0.7694], ["O", 0.515, 0.9376, 0.4794], ["O", 0.1945, 0.9774, 0.0109], ["Si", 0.6371, 0.4923, 0.9165], ["Si", 0.5251, 0.393, 0.7374], ["O", 0.6967, 0.0548, 0.1156]]}, "structure_after_r2scan": {"lattice_angstrom": [[11.939, 0.08, -0.026], [0.08, 11.973, -0.137], [-0.026, -0.137, 11.901]], "sites_fractional": [["Nd", 0.7839, 0.74, 0.951], ["O", 0.4944, 0.0204, 0.9874], ["O", 0.7009, 0.3244, 0.3877], ["O", 0.4947, 0.5134, 0.3748], ["O", 0.7372, 0.6613, 0.6523], ["O", 0.3162, 0.1293, 0.9131], ["Si", 0.0513, 0.7149, 0.9907], ["Nd", 0.2343, 0.2913, 0.1745], ["O", 0.2536, 0.5346, 0.7815], ["Si", 0.7088, 0.1591, 0.1858], ["O", 0.3148, 0.6201, 0.5807], ["O", 0.9074, 0.0355, 0.4981], ["Si", 0.4182, 0.1295, 0.0084], ["Si", 0.6109, 0.9662, 0.0387], ["O", 0.7059, 0.2834, 0.1343], ["O", 0.6548, 0.6206, 0.8882], ["O", 0.5481, 0.3104, 0.6385], ["Si", 0.9886, 0.6925, 0.4585], ["O", 0.0037, 0.077, 0.0629], ["O", 0.567, 0.7096, 0.2756], ["Si", 0.5821, 0.7548, 0.1474], ["Nd", 0.2017, 0.323, 0.8429], ["O", 0.0697, 0.9439, 0.2109], ["O", 0.3884, 0.3909, 0.2133], ["Nd", 0.8638, 0.2905, 0.7549], ["Si", 0.2282, 0.7189, 0.5439], ["O", 0.1823, 0.692, 0.9885], ["O", 0.2423, 0.1423, 0.3179], ["O", 0.486, 0.7158, 0.47], ["O", 0.223, 0.2503, 0.5249], ["O", 0.5043, 0.0926, 0.651], ["O", 0.2034, 0.7919, 0.6568], ["O", 0.4728, 0.5206, 0.7142], ["O", 0.1132, 0.0781, 0.4818], ["Si", 0.4352, 0.0083, 0.571], ["Si", 0.8048, 0.5599, 0.5869], ["O", 0.7088, 0.7253, 0.1147], ["O", 0.3268, 0.4042, 0.6197], ["O", 0.1207, 0.4475, 0.5649], ["Si", 0.5989, 0.2392, 0.3869], ["Si", 0.0493, 0.6299, 0.2262], ["O", 0.9083, 0.2205, 0.9217], ["Si", 0.6044, 0.1837, 0.626], ["O", 0.6383, 0.4094, 0.8159], ["O", 0.2606, 0.7928, 0.4381], ["O", 0.1047, 0.1197, 0.869], ["Si", 0.0143, 0.087, 0.5799], ["Nd", 0.3592, 0.6479, 0.946], ["O", 0.9618, 0.8242, 0.4764], ["O", 0.308, 0.3873, 0.9975], ["Nd", 0.993, 0.0924, 0.2979], ["Si", 0.2319, 0.1387, 0.4515], ["Si", 0.4356, 0.3629, 0.9624], ["Si", 0.7193, 0.787, 0.6104], ["O", 0.9009, 0.3885, 0.1412], ["Si", 0.7654, 0.4388, 0.3657], ["O", 0.4768, 0.2983, 0.3939], ["O", 0.2873, 0.4152, 0.4023], ["Si", 0.0704, 0.9548, 0.0784], ["Si", 0.4127, 0.4087, 0.343], ["Si", 0.562, 0.8193, 0.5046], ["O", 0.1568, 0.706, 0.2511], ["Si", 0.9814, 0.3923, 0.2518], ["O", 0.8512, 0.4711, 0.673], ["O", 0.5129, 0.4733, 0.9815], ["O", 0.3763, 0.9158, 0.6419], ["O", 0.3591, 0.1329, 0.1296], ["O", 0.7355, 0.4596, 0.0133], ["O", 0.3556, 0.6548, 0.2967], ["O", 0.0719, 0.4937, 0.2334], ["O", 0.5675, 0.8977, 0.1521], ["O", 0.5991, 0.1566, 0.2743], ["O", 0.4272, 0.3434, 0.8236], ["O", 0.8219, 0.8679, 0.6449], ["O", 0.6795, 0.8949, 0.9492], ["O", 0.9948, 0.2006, 0.6426], ["Si", 0.766, 0.4024, 0.1309], ["O", 0.2342, 0.9559, 0.7988], ["O", 0.9779, 0.672, 0.8836], ["Si", 0.9208, 0.9162, 0.5679], ["Si", 0.2696, 0.7606, 0.3026], ["O", 0.0401, 0.395, 0.8038], ["O", 0.9176, 0.6249, 0.5488], ["O", 0.4827, 0.7111, 0.069], ["O", 0.8208, 0.1326, 0.2523], ["O", 0.0141, 0.85, 0.0093], ["O", 0.6173, 0.1589, 0.491], ["O", 0.6954, 0.7967, 0.4733], ["O", 0.1115, 0.6627, 0.5062], ["O", 0.717, 0.1789, 0.6944], ["O", 0.7272, 0.4787, 0.2413], ["O", 0.4878, 0.2451, 0.0015], ["O", 0.345, 0.0682, 0.4864], ["O", 0.9959, 0.6586, 0.1053], ["Si", 0.2119, 0.04, 0.9007], ["Si", 0.0223, 0.1779, 0.9722], ["O", 0.0531, 0.2788, 0.2658], ["O", 0.5921, 0.8286, 0.6411], ["O", 0.1135, 0.2685, 0.0181], ["O", 0.0176, 0.9695, 0.6501], ["Si", 0.2995, 0.8547, 0.7343], ["O", 0.9635, 0.6578, 0.3303], ["Si", 0.3397, 0.5282, 0.6765], ["Si", 0.479, 0.6452, 0.3507], ["Si", 0.2304, 0.3856, 0.5234], ["Nd", 0.4115, 0.0197, 0.2739], ["O", 0.9003, 0.4151, 0.3606], ["O", 0.3162, 0.8695, 0.2461], ["O", 0.3655, 0.7713, 0.8109], ["O", 0.7399, 0.5209, 0.4732], ["Nd", 0.0447, 0.551, 0.7166], ["O", 0.5074, 0.9399, 0.4696], ["O", 0.1917, 0.9775, 0.0175], ["Si", 0.6385, 0.4976, 0.9258], ["Si", 0.5232, 0.3953, 0.7409], ["O", 0.6812, 0.0711, 0.0872]]}, "run_times": ["r²SCAN and HSE06 on the channel's crystal in our DFT code (8 atoms): 8 s on 16 vCPUs (Intel Xeon).", "melt, quench and vibrations of the glass with PET-MAD, 6 runs (116 atoms): 2,160 to 2,812 s each on 4 vCPUs (AMD EPYC).", "r²SCAN relaxation of the glass in our DFT code, 6 runs (116 atoms): 204 to 504 s each on 16 vCPUs (AMD EPYC, Intel Xeon).", "levels of the glass in our DFT code, once with HSE06 and twice with dielectric-dependent PBE0, 6 runs (116 atoms): 212 to 333 s each on 16 vCPUs (AMD EPYC).", "melt and quench of the insulator on the channel with PET-MAD, 10 runs (296 atoms): 753 to 2,595 s each on 16 vCPUs (AMD EPYC, Intel Xeon).", "r²SCAN relaxation of the stack in our DFT code, 10 runs (392 atoms): 276 to 676 s each on 16 vCPUs (AMD EPYC, Intel Xeon)."]}